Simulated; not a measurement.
{"property": "XPS core-level shifts at a defect", "host": "wurtzite AlN", "formula": "AlN", "space_group": "P6_3mc", "defect": "Zr on a site of Al next to a vacancy of Al", "symbol": "Zr_Al–v_Al(-2)", "charge": -2, "series": ["Core-level shifts of Zr in wurtzite AlN", "Core-level shifts of the host's atoms around a guest on a site of Al next to a vacancy of Al in wurtzite AlN"], "method": "Every value is calculated by DFT, and not measured, in the plane-wave PAW program VASP 6.6.1. The cell has 160 sites, on a lattice from r²SCAN in our DFT code, with one mean-value k-point, a cutoff of 410 eV and the PAW files Al_GW, N and Zr_sv. The start is the lowest state of this charge in an earlier search of many sites, shapes and spins, in r²SCAN and HSE06. Its relaxation is in the meta-GGA r²SCAN, as a closed shell. That state's bonds, charges and core levels are used to choose at most three atoms, within 5.5 Å of the defect. On that structure, r²SCAN, the screened hybrid HSE06 and the GGA PBEsol give each one's binding energy as the difference of two total energies (ΔSCF), without and with a whole core hole. Its electron leaves the cell, the valence electrons relax, and the atoms and the other core electrons are held. The hole has no spin, and there is no spin–orbit coupling. Such an energy holds a constant of the PAW file, so only its shift is given, from a reference in the same supercell. Our own code aligns each cell with the perfect one by its far atoms' core levels, and takes out the potential of a charged defect's images, as Kumagai and Oba's point charges (Phys. Rev. B 89, 195205) in the crystal's calculated static permittivity. Bader charges are from critic2, with the smooth valence density summed in the whole density's basins, so they can differ from all-electron ones. The warm-ups start from neutral atoms' density, which in a charged cell draws a harmless warning from VASP's mixer (BRMIX).", "definitions": "A positive shift is to a higher binding energy. It's that between two peaks of one sample, with one Fermi level, in the limit of few defects. A defect that moves the Fermi level also moves all the peaks together, which isn't counted. A charged defect's own potential is counted, with no screening by free carriers or by a nearby defect of the other sign. The initial-state part is from the Kohn–Sham core level in the ground state, and the screening part is the rest, which is negative where the electrons screen the hole better than at the reference. The final state is the one that an SCF with a closed shell reached, and there are no satellites, widths or intensities. Few atoms lie beside a dilute defect, so a shift doesn't show that its peak could be seen. A small v is a vacancy.", "lab_check": "This method missed its lab check, whose mark was a mean miss of 25%. On 36 shifts of a host's atom with one or two known bonds changed, r²SCAN's mean miss was 0.63 eV, or 56% of the measured shifts' mean size (59% in HSE06 and 52% in PBEsol). Of the 34 that were measured at 0.3 eV or more, it gave 33 the right sign and 1 almost no shift, but it gave the smaller shift of Si–H in silicon the wrong sign. All are lines of O, C, Si, Ge or As, so no metal's line was checked, and none was measured at a lone defect in a bulk crystal. They are of the same bond at a surface, at an interface or in a film, where its strain, screening and charge differ. Our shift was too large in 13 of the 14 where our defect was charged (mostly O–H), and too small in 15 of the 22 where it was neutral. On 6 shifts between two forms of a guest, mostly in heavily doped or implanted samples, r²SCAN's mean miss was 2.55 eV (89%), with every sign right. Most of that miss is from two shifts in SiO₂ between forms of opposite charge, which it made about 2.5 times too large.", "known_error": "In our tests in r²SCAN, a cell about twice as large moved 35 shifts at 16 charged defects by a mean 0.02 eV (1.5% of their mean size) and at most 0.08, and 12 shifts at 6 neutral ones by a mean 0.04 eV (6%) and at most 0.15, at a deep defect in silicon. A cutoff of 600 eV with harder PAW files for the light elements moved 20 shifts by a mean 0.01 eV (0.7%). Like atoms' core levels in the perfect cells differ by up to 0.04 eV, and mostly by under 0.01, so a shift of under 0.1 eV means little. Searching 61 defects again, with three times the random moves, found a lower state at 7 of their 183 stable charges (4%).", "lines": [{"line": "Zr 3d", "atom": "Zr1", "which": "the defect's own Zr", "neighbours_in_r²SCAN": "5 N at 1.93 to 2.48 Å", "Bader_charge_in_r²SCAN_e": 2.28, "against": "the line of Zr_Al(+1) in the same crystal", "shift_eV": {"r²SCAN": -1.81, "HSE06": -1.82, "PBEsol": -1.77}, "agreement_between_methods": "The three methods agree on the sign. They span 0.05 eV, or 3% of their mean size.", "parts_in_r²SCAN_eV": {"initial_state": -1.74, "screening": -0.07}, "alignment_and_images_included_in_r²SCAN_eV": -1.32, "reference_sites_in_r²SCAN": [{"neighbours": "5 N at 2.04 to 2.91 Å", "Bader_charge_e": 2.26}]}, {"line": "N 1s", "atom": "N2", "which": "the N whose bonds the defect changes most, or one of several such, which is on or near a site of its own, 1.9 Å from the nearest part of the defect", "neighbours_in_r²SCAN": "2 Al at 1.80 Å and 1 Zr at 1.93 Å", "Bader_charge_in_r²SCAN_e": -2.02, "against": "the line of N in the perfect crystal", "shift_eV": {"r²SCAN": -2.06, "HSE06": -2.08, "PBEsol": -1.96}, "agreement_between_methods": "The three methods agree on the sign. They span 0.12 eV, or 6% of their mean size.", "parts_in_r²SCAN_eV": {"initial_state": -1.73, "screening": -0.33}, "alignment_and_images_included_in_r²SCAN_eV": -0.81, "reference_sites_in_r²SCAN": [{"neighbours": "4 Al at 1.89 to 1.90 Å", "Bader_charge_e": -2.4}]}, {"line": "N 1s", "atom": "N6", "which": "of the N at and around the defect, the one with the largest initial-state shift, which is on or near a site of its own, 2.1 Å from the nearest part of the defect", "neighbours_in_r²SCAN": "3 Al at 1.78 to 1.80 Å", "Bader_charge_in_r²SCAN_e": -2.32, "against": "the line of N in the perfect crystal", "shift_eV": {"r²SCAN": -2.66, "HSE06": -2.69, "PBEsol": -2.55}, "agreement_between_methods": "The three methods agree on the sign. They span 0.14 eV, or 5% of their mean size.", "parts_in_r²SCAN_eV": {"initial_state": -2.57, "screening": -0.09}, "alignment_and_images_included_in_r²SCAN_eV": -0.78, "reference_sites_in_r²SCAN": [{"neighbours": "4 Al at 1.89 to 1.90 Å", "Bader_charge_e": -2.4}]}], "structure_in_r²SCAN": {"shape": "One Zr lies 0.45 Å from a 4-fold site of Al, with 5 N at 1.93 to 2.48 Å. A 4-fold site of Al is empty, 2.67 Å from the Zr.", "largest_force_eV_per_Å": 0.03, "nearest_and_most_shifted_atoms": {"columns": "atom, x, y and z (Å from the defect's middle), Bader charge (e), and initial-state shift (eV; Al 2p, N 1s and Zr 3d) from its own site in the perfect crystal, or for one of the defect's own atoms from its reference", "rows": ["Zr1 -0.735 -0.427 1.026 +2.28 -1.74", "N2 0.931 0.541 1.147 -2.02 -1.73", "N3 -1.003 -0.583 -1.434 -2.30 -1.35", "N4 -2.546 0.566 0.812 -2.23 -0.80", "N5 -0.790 -2.498 0.810 -2.23 -0.81", "N6 2.454 -0.586 -1.647 -2.32 -2.57", "N7 0.733 2.437 -1.650 -2.32 -2.54", "N8 -0.841 -0.485 3.314 -2.29 -0.78", "Al9 -2.468 0.467 -1.096 +2.39 -1.03", "Al10 -0.836 -2.377 -1.096 +2.39 -1.01", "Al11 -0.786 -0.453 -3.321 +2.39 -0.60", "Al12 2.285 -0.467 -3.431 +2.39 -1.33", "Al13 0.743 2.222 -3.435 +2.39 -1.32", "N14 0.725 0.423 -4.059 -2.40 -0.93", "Al15 3.805 0.412 -1.034 +2.40 -1.39", "Al16 2.270 3.110 -1.033 +2.40 -1.37", "Al17 -0.795 3.115 -1.034 +2.40 -1.34", "Al18 2.298 -2.251 -1.031 +2.40 -1.34"]}, "references": {"Zr_Al(+1)": "One Zr lies on a 4-fold site of Al, with 5 N at 2.04 to 2.91 Å."}, "primitive_cell_Å": ["3.1071 0.0000 0.0000", "-1.5536 2.6908 0.0000", "0.0000 0.0000 4.9789"], "supercell_matrix": [[-4, 0, 0], [1, -2, 2], [2, 5, 0]], "nearest_image_Å": 12.4}, "run_times": ["r²SCAN relaxation in VASP, with core levels and a triplet's single point, 2 runs (159 to 160 atoms): 414 to 692 s each on 16 vCPUs (AMD EPYC, Intel Xeon).", "r²SCAN relaxation of the perfect cell in VASP, with core levels (160 atoms): 205 s on 16 vCPUs (AMD EPYC).", "r²SCAN single point in VASP, and its Bader charges in critic2, 3 runs (159 to 160 atoms): 245 to 268 s each on 16 vCPUs (AMD EPYC, Intel Xeon).", "r²SCAN single points without a core hole and with each, in VASP, from a semilocal warm-up, 3 runs (159 to 160 atoms): 313 to 653 s each on 16 vCPUs (AMD EPYC, Intel Xeon).", "HSE06 single point without a core hole, in VASP, from a semilocal warm-up, 3 runs (159 to 160 atoms): 421 to 627 s each on 16 vCPUs (AMD EPYC, Intel Xeon).", "HSE06 single point with a core hole, in VASP, from a semilocal warm-up, 5 runs (159 to 160 atoms): 400 to 940 s each on 16 vCPUs (AMD EPYC, Intel Xeon).", "PBEsol single points without a core hole and with each, in VASP, from a semilocal warm-up, 3 runs (159 to 160 atoms): 100 to 540 s each on 16 vCPUs (AMD EPYC, Intel Xeon).", "PBEsol single point without a core hole, in VASP, from a semilocal warm-up (160 atoms): 59 s on 16 vCPUs (Intel Xeon)."]}